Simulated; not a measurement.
{"formula": "NbNiSi", "space_group": "Pnma", "property": "electric field gradients and quadrupole couplings", "method": {"name": "r²SCAN", "program": "our DFT code", "known_error": "In our tests on 74 crystals, 83 quadrupole couplings of various elements lay typically 10% from the measured ones, and within 25% four times in five, though small ones can be far off."}, "notes": ["The gradients are for atoms at rest. Vzz is the tensor's principal value of largest size. A coupling is the size of eQVzz/h, for the isotope's tabulated quadrupole moment Q (Stone, IAEA, INDC(NDS)-0833, 2021).", "The gradient at Ni is less sure than the known error says. In our repeats of gradients over 0.3 × 10²¹ V/m² that passed our other checks, our DFT code's and VASP's sizes differed by over a quarter at 17 of 48 sites of Ni and 12 of 44 of Ir, against 4% of all others."], "caution": "Some of these results are doubtful; see the notes after them.", "structure": {"cell": {"a": 6.214, "b": 3.669, "c": 7.049}, "sites": [["Nb", "4c", 0.0187, 0.25, 0.1761], ["Ni", "4c", 0.152, 0.25, 0.5671], ["Si", "4c", 0.2809, 0.25, 0.8832]], "relaxed_in": "r²SCAN", "starting_structure": "a calculated one from the Materials Project"}, "values": {"sites": {"Nb": {"Vzz_1e21_V_per_m2": 3.55, "asymmetry": 0.8, "Vzz_axis": "along b", "isotope": "93Nb", "quadrupole_coupling_size_MHz": 27.5, "highest_NQR_line_MHz": 4.33}, "Ni": {"Vzz_1e21_V_per_m2": 1.9, "asymmetry": 0.01, "isotope": "61Ni", "quadrupole_coupling_size_MHz": 7.46, "highest_NQR_line_MHz": 3.73}, "Si": {"Vzz_1e21_V_per_m2": 1.82, "asymmetry": 0.04}}}, "ground_state": {"method": "r²SCAN", "program": "our DFT code", "energy_above_hull_meV_per_atom": 0, "magnetic_order": "none"}, "notes_on_the_results": {"notes": ["By Löwdin's projections, Nb's d orbitals hold 4.44 electrons, and dxy + dx²−y² − (dxz + dyz)/2 − dz² is +0.03, with z along the axis of Vzz. These counts move charge from anions to cations, so they compare only between sites with like neighbours, and to about 0.03 electron. A positive imbalance makes Vzz more positive, but uneven p orbitals, which aren't counted, often outweigh it.", "At Ni and Si, a coarser mesh of k-points may change the gradient by up to a quarter, or by 0.04 × 10²¹ V/m² where it is small.", "Where the asymmetry is near 1, Vzz's sign and axis say little."]}, "run_times": {"this_property": ["Our DFT code, r²SCAN single point with electric field gradients (12 atoms, 1,080 k-points): 9 s on 16 vCPUs (AMD EPYC).", "Our DFT code, r²SCAN single point with electric field gradients (12 atoms, 540 k-points): 34 s on 4 vCPUs (AMD EPYC).", "Our DFT code, r²SCAN single point (12 atoms, 540 k-points): 18 s on 4 vCPUs (AMD EPYC).", "Together these used 5.9 vCPU-minutes."]}}